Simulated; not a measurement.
{"material": "amorphous Zr₇₅Al₁₅Ta₁₀ oxide", "family": "amorphous high-κ oxides", "design": {"base": "Zr", "second": "Al", "second_percent": 15, "third": "Ta", "third_percent": 10, "fourth": null, "fourth_percent": 0, "nitrogen": 0}, "nominal_atomic_percent": {"Al": 5.04, "O": 66.39, "Ta": 3.36, "Zr": 25.21}, "method": "One cell of this glass, which learned potentials quenched from the melt and DFT then relaxed. One cell's values scatter about the glass's. Springs kept the hot anions from pairing. So fast a quench leaves more disorder than a real glass has, and the composition may really crystallise or unmix. VASP then calculated the cells in r²SCAN+rVV10 at one k-point, without spin. A cell counts as relaxed if no force is over 0.15 eV/Å. A learned potential proposes how the ions follow a strain or a field, and directions in which it slides are pinned. That can leave one cell's modulus a fifth too high. The moduli are Voigt's averages, an upper bound. Neighbours are counted within 1.32 times the cation's usual distance to its three nearest anions, and their means are over the cations. The mean bond length averages each kind of bond's median. The formation energy is from the elements' crystals and molecules, whose runs had their own cutoff and k-meshes, with no correction. The electrons' responses are plain r²SCAN's. The spectrum is of independent electrons on a finer mesh, with the empty bands raised by HSE06's shift. Tauc's line is fitted where α is 30,000 to 200,000 per cm, and no gap is given where it ends well below the cells' lowest transitions. The index is at 633 nm, from ε∞ in a finite field, with that spectrum's dispersion.", "check_against_measurements": {"summary": "Against measurements on dense films and bulk glasses of oxides and oxynitrides, this method's mean error, and its root-mean-square error in a change, were: density 1% low and 5% (45 cases); Young's modulus 18% low and 21% (29 cases); index 1% high and 3% (34 cases); dielectric constant κ 3% low and 37% (76 cases); Tauc gap 13% low and 23% (31 cases, and 1 with no value). Over amorphous materials of all sorts, they were 1% high and 2% for 50 bond lengths, and 1% high and 13% for 53 coordination numbers. No formation energy or thermal conductivity was compared.", "properties": {"density": {"bar": "met", "least_change_taken_as_resolved": "12%"}, "Young's modulus": {"bar": "missed, with an error in a change of 21% (23% among films), against a bar of 11% and 64% for predicting no change", "least_change_taken_as_resolved": "26%"}, "refractive index": {"bar": "missed, with an error in a change of 4.1% among films, against a bar of 3.5% and 19% for predicting no change", "least_change_taken_as_resolved": "7%"}, "dielectric constant κ": {"bar": "missed, with an error in a change of 37% (45% among films), against a bar of 15% and 90% for predicting no change", "least_change_taken_as_resolved": "57%"}, "Tauc gap": {"bar": "missed, with an error in a change of 23%, against a bar of 9% and 39% for predicting no change", "least_change_taken_as_resolved": "26%"}, "mean bond length": {"bar": "missed, with an error in a change of 2.7% among films, against a bar of 2% and 22% for predicting no change", "least_change_taken_as_resolved": "4%"}, "mean coordination number": {"bar": "missed, with an error in a change of 13% (15% among films), against a bar of 10% and 69% for predicting no change", "least_change_taken_as_resolved": "17%"}}}, "known_limit": "In the comparison with measurements, five of nine films with much La or Zr had a calculated κ of 1.6 to 1.8 times the measured one, though two of LaLuO₃ had a third too little. So a rise in κ that comes from adding either may not be real.", "atoms_in_the_cell": {"Al": 4, "O": 64, "Ta": 4, "Zr": 24}, "density_g_per_cm3": 5.706, "youngs_modulus_gpa": 137.316, "mean_coordination": 6.219, "mean_bond_length_angstrom": 2.092, "formation_energy_ev_per_atom": -3.528, "static_dielectric_constant": 19.963, "refractive_index": 2.136, "tauc_gap_ev": 5.196, "bulk_modulus_gpa": 115.907, "shear_modulus_gpa": 52.711, "electronic_dielectric_constant": 4.41, "hse06_gap_between_levels_at_gamma_ev": 5.285, "failures": [], "structure_from_the_learned_potential": {"cubic_cell_side_angstrom": 10.577, "positions_angstrom": {"Al": [[2.416, 3.139, 6.366], [10.072, 0.639, 2.612], [2.112, 1.078, 3.998], [2.798, 4.154, 3.537]], "O": [[2.35, 4.745, 7.234], [2.777, 2.659, 4.565], [2.907, 0.192, 2.644], [6.179, 2.008, 1.114], [6.039, 5.769, 4.5], [1.074, 0.415, 9.157], [3.371, 5.154, 4.872], [4.672, 10.207, 7.383], [10.349, 7.338, 5.61], [3.795, 8.484, 3.884], [6.773, 1.783, 7.527], [0.093, 0.708, 0.927], [3.691, 2.287, 0.654], [0.477, 8.666, 0.059], [6.277, 3.737, 9.724], [6.398, 7.816, 2.709], [8.735, 5.696, 10.457], [10.18, 8.988, 8.205], [8.539, 6.827, 8.077], [0.617, 9.721, 3.039], [5.656, 5.236, 7.022], [8.787, 9.915, 2.713], [9.769, 10.128, 5.851], [8.852, 2.681, 5.727], [8.845, 7.282, 2.36], [3.026, 8.036, 1.126], [8.423, 4.973, 4.454], [8.774, 1.999, 2.92], [9.222, 4.553, 2.198], [5.649, 0.594, 9.602], [0.995, 2.177, 6.847], [7.1, 0.43, 4.829], [0.469, 1.685, 3.734], [6.125, 7.154, 9.154], [1.315, 7.422, 3.608], [2.013, 10.557, 5.376], [1.132, 4.744, 3.652], [3.668, 5.364, 10.019], [4.633, 0.03, 4.916], [2.965, 7.181, 6.171], [9.368, 1.195, 8.172], [8.027, 0.355, 0.118], [3.767, 2.422, 7.14], [0.824, 3.104, 1.421], [1.378, 3.3, 9.429], [6.065, 10.499, 2.511], [6.098, 5.826, 0.882], [3.017, 10.515, 0.016], [7.979, 8.342, 4.889], [3.992, 8.257, 9.123], [3.749, 4.522, 2.193], [6.058, 2.781, 4.949], [8.094, 4.247, 7.646], [1.586, 7.029, 8.872], [8.584, 8.479, 10.333], [9.116, 3.069, 9.972], [5.382, 8.05, 5.909], [5.682, 9.03, 0.36], [6.53, 3.901, 2.567], [10.55, 5.174, 8.449], [2.128, 9.358, 7.512], [7.457, 9.63, 7.493], [0.162, 4.403, 5.855], [0.754, 5.633, 0.208]], "Ta": [[10.119, 4.2, 0.6], [2.382, 8.806, 2.727], [4.714, 6.23, 5.761], [1.982, 5.172, 9.081]], "Zr": [[8.263, 0.827, 6.416], [5.815, 9.274, 8.751], [3.482, 9.203, 6.019], [5.136, 1.406, 6.328], [7.338, 5.81, 2.769], [6.861, 1.864, 3.143], [1.344, 6.049, 5.354], [9.772, 10.256, 9.931], [1.778, 1.724, 0.132], [10.076, 7.07, 9.606], [7.259, 1.948, 9.61], [7.177, 4.223, 5.812], [10.028, 3.566, 3.978], [6.137, 9.201, 4.25], [2.142, 9.034, 9.516], [4.767, 0.451, 0.881], [8.862, 8.253, 6.779], [9.833, 8.309, 3.742], [0.738, 0.154, 7.072], [4.647, 7.108, 0.136], [10.033, 3.438, 7.667], [7.56, 8.98, 1.393], [7.228, 5.501, 9.149], [5.125, 3.866, 0.985]]}}, "structure_relaxed_by_dft": {"cubic_cell_side_angstrom": 10.559, "positions_angstrom": {"Al": [[2.411, 3.133, 6.356], [10.05, 0.646, 2.614], [2.115, 1.084, 3.999], [2.79, 4.163, 3.512]], "O": [[2.347, 4.745, 7.206], [2.783, 2.667, 4.558], [2.908, 0.203, 2.647], [6.182, 2.01, 1.094], [6.029, 5.759, 4.505], [1.08, 0.41, 9.145], [3.372, 5.16, 4.843], [4.664, 10.184, 7.373], [10.325, 7.313, 5.606], [3.783, 8.472, 3.881], [6.775, 1.787, 7.513], [0.077, 0.705, 0.925], [3.686, 2.287, 0.67], [0.479, 8.649, 0.075], [6.254, 3.733, 9.702], [6.366, 7.805, 2.687], [8.727, 5.679, 10.432], [10.168, 8.962, 8.185], [8.52, 6.806, 8.059], [0.612, 9.713, 3.034], [5.669, 5.228, 7.038], [8.765, 9.908, 2.726], [9.748, 10.09, 5.811], [8.836, 2.674, 5.71], [8.822, 7.286, 2.353], [3.026, 8.017, 1.123], [8.41, 4.971, 4.45], [8.759, 2.001, 2.904], [9.191, 4.546, 2.193], [5.617, 0.603, 9.571], [0.999, 2.164, 6.827], [7.083, 0.411, 4.819], [0.473, 1.683, 3.732], [6.122, 7.153, 9.145], [1.306, 7.418, 3.604], [2.004, 10.54, 5.365], [1.125, 4.741, 3.649], [3.683, 5.359, 9.999], [4.614, 0.042, 4.906], [2.96, 7.171, 6.17], [9.385, 1.169, 8.131], [7.998, 0.334, 0.115], [3.759, 2.421, 7.144], [0.811, 3.103, 1.421], [1.39, 3.286, 9.401], [6.048, 10.485, 2.505], [6.114, 5.816, 0.876], [3.002, 10.496, 0.042], [7.949, 8.298, 4.875], [3.995, 8.244, 9.119], [3.728, 4.558, 2.166], [6.05, 2.768, 4.95], [8.093, 4.23, 7.639], [1.593, 7.02, 8.853], [8.573, 8.46, 10.303], [9.106, 3.044, 9.943], [5.373, 8.037, 5.906], [5.681, 9.025, 0.358], [6.495, 3.888, 2.575], [10.539, 5.161, 8.454], [2.121, 9.341, 7.505], [7.454, 9.618, 7.483], [0.16, 4.389, 5.856], [0.773, 5.621, 0.21]], "Ta": [[10.087, 4.203, 0.584], [2.37, 8.799, 2.717], [4.702, 6.216, 5.772], [1.992, 5.162, 9.073]], "Zr": [[8.253, 0.821, 6.39], [5.818, 9.253, 8.736], [3.469, 9.19, 6.013], [5.124, 1.397, 6.331], [7.313, 5.801, 2.767], [6.846, 1.859, 3.133], [1.338, 6.033, 5.359], [9.754, 10.237, 9.906], [1.768, 1.716, 0.14], [10.068, 7.056, 9.577], [7.223, 1.942, 9.598], [7.166, 4.213, 5.81], [10.006, 3.568, 3.967], [6.114, 9.175, 4.236], [2.144, 9.016, 9.508], [4.764, 0.452, 0.88], [8.839, 8.228, 6.756], [9.822, 8.298, 3.74], [0.729, 0.146, 7.059], [4.656, 7.105, 0.157], [10.021, 3.418, 7.664], [7.56, 8.968, 1.384], [7.208, 5.492, 9.121], [5.107, 3.863, 0.973]]}}, "run_times": ["melt and quench on the learned potential PET-MAD-S 1.6 (with VASP's single points, to correct its pressure), 6 runs (96 to 104 atoms): 3,567 to 4,162 s each on 4 vCPUs (Intel Xeon).", "r²SCAN+rVV10 relaxation in VASP, 6 runs (96 to 104 atoms): 355 to 1,704 s each on 16 vCPUs (AMD EPYC, Intel Xeon).", "r²SCAN response to a field in VASP, 4 runs (96 to 98 atoms): 1,062 to 2,547 s each on 16 vCPUs (AMD EPYC, Intel Xeon).", "r²SCAN+rVV10 force constants in VASP, 4 runs (96 to 98 atoms): 428 to 668 s each on 16 vCPUs (AMD EPYC).", "r²SCAN+rVV10 elastic constants in VASP, 6 runs (96 to 104 atoms): 744 to 1,324 s each on 16 vCPUs (AMD EPYC, Intel Xeon).", "HSE06 levels in VASP, 4 runs (96 to 98 atoms): 163 to 339 s each on 16 vCPUs (AMD EPYC, Intel Xeon).", "r²SCAN optical spectrum in VASP, 4 runs (96 to 98 atoms): 504 to 1,095 s each on 16 vCPUs (AMD EPYC, Intel Xeon)."]}